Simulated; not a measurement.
{"formula": "RuPtGa2", "space_group": "P4/mmm", "property": "plasma frequency and Fermi velocity", "method": {"name": "r²SCAN", "program": "The DFT code and BoltzTraP2 26.3.1", "known_error": "In our tests on 28 metals, its plasma frequencies missed the measured ones by 13% in the median and were mostly too high, most of all in the magnets Fe and FeSn, at 1.7 and 2.6 times the measured."}, "notes": ["BoltzTraP2 interpolated the bands from 5576 irreducible k-points. The sums over the Fermi surface are at 300 K, without spin–orbit coupling. The plasma frequency is Drude's, unscreened. All electrons are taken to have one mean free path λ, which isn't calculated. Correlations that make electrons heavier are left out."], "caution": "The crystal's structure or ground state is in some doubt; see the notes after the results.", "values": {"plasma_frequency_eV": 4.9, "rms_fermi_velocity_1e5_m_per_s": 7.29, "resistivity_times_mean_free_path_1e-16_ohm_m2": 16.4, "lowest_plasma_frequency_eV": 4.8, "highest_plasma_frequency_eV": 5.09, "resistivity_times_mean_free_path_along_best_axis_1e-16_ohm_m2": 15.8, "resistivity_times_mean_free_path_along_worst_axis_1e-16_ohm_m2": 16.8}, "structure": {"cell": {"a": 4.199, "c": 3.176}, "sites": [["Ru", "1a", 0, 0, 0], ["Pt", "1c", 0.5, 0.5, 0], ["Ga", "2e", 0, 0.5, 0.5]], "relaxed_in": "r²SCAN", "starting_structure": "a calculated one from the Alexandria database"}, "ground_state": {"method": "r²SCAN", "program": "dft", "energy_above_hull_meV_per_atom": 29, "magnetic_order": "none"}, "notes_on_the_results": {"notes": ["The plasma frequency is 4.80 eV in the ab plane and 5.09 along c, with a root mean square of 4.90. On their own k-mesh, these sums have 0.24 states per eV and atom at the Fermi level.", "The resistivity times λ is 16.8 × 10⁻¹⁶ Ω m² in the ab plane and 15.8 along c, with a harmonic mean of 16.4.", "The remaining notes are on the crystal's structure and ground state.", "Learned potentials relaxed some other structures of this formula and put them higher, and DFT didn't calculate them, so one may still be lower."]}, "run_times": {"this_property": ["r²SCAN single point with band energies, 7 runs (4 atoms, 768 k-points): from 6 s (bands at 320 k-points) to 18 s (bands at 810 k-points) on 4 vCPUs (AMD EPYC), summing to 84 s.", "r²SCAN single point with band energies, 3 runs (4 atoms, 768 k-points): from 12 s (bands at 2,788 k-points) to 17 s (bands at 2,094 k-points) on 16 vCPUs, summing to 41 s.", "BoltzTraP2, band interpolation and Boltzmann transport, 4 runs (4 atoms, 4 bands): from 7 s (315 irreducible k-points) to 35 s (2,094 irreducible k-points) on 4 vCPUs (Intel Xeon), summing to 70 s.", "BoltzTraP2, band interpolation and Boltzmann transport (4 atoms, 4 bands, 5,576 irreducible k-points): 2.5 min on 32 vCPUs (Intel Xeon).", "Together these used 1.7 vCPU-hours."]}}